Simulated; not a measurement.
{"formula": "Ta5S8", "space_group": "P6_3/mmc", "property": "magnetic moments under pressure", "method": {"name": "r²SCAN, from cells of slightly less and more volume with the shape and atoms relaxed, at 0 K", "program": "dft", "known_error": "In our tests of r²SCAN on three strongly magnetic metals, the net moment's fall with pressure was within 12% of the measured one in two of them, but three times too small in YFe₂, and in 29 crystals whose d ln m/d ln V was 1 or more, another meta-GGA found no magnetic order in half, and typically differed by a factor of two in the rest."}, "notes": ["The values leave out spin–orbit coupling.", "The remaining notes are on the crystal's structure and ground state.", "The magnetic orders were compared without spin–orbit coupling, which is strong on Ta, and can change which is lowest.", "r²SCAN can give a metal moments that are too large, or that the real one lacks, and can choose the wrong order."], "caution": "The crystal's structure or ground state is in some doubt; see the notes after the results.", "values": {"log_moment_slope_with_log_volume": 2.66, "hydrostatic_bulk_modulus_GPa": 101}, "structure": {"cell": {"a": 6.633, "c": 12.581}, "sites": [["Ta", "2a", 0, 0, 0], ["Ta", "2b", 0, 0, 0.25], ["Ta", "6h", 0.4948, 0.9896, 0.25], ["S", "4f", "1/3", "2/3", 0.1233], ["S", "12k", 0.1671, 0.3342, 0.6247]], "relaxed_in": "r²SCAN", "starting_structure": "a guess, made by putting other elements into another crystal's structure, and relaxing or resizing it with learned potentials"}, "ground_state": {"method": "r²SCAN", "program": "dft", "energy_above_hull_meV_per_atom": 0, "magnetic_order": "ferromagnetic"}, "notes_on_the_results": {"notes": ["With 2% less and more volume (steps of 0.02 in ln V), and the shape and atoms relaxed, in the same magnetic order, the pressure changes by +2.11 and −1.94 GPa, which is a bulk modulus of 101 GPa. Each 1% of volume changes a by 0.27% and c by 0.45%.", "The integral of the spin density's size, which is 0.12 μB per atom, changes by −5.54% when squeezed and by +5.08% when stretched, so d ln m/d ln V is 2.66. The net moment changes by −0.057 and +0.044 μB per formula unit.", "The remaining notes are on the crystal's structure and ground state.", "Only estimates put some other structures of this formula higher, so one may still be lower. They rest partly on a stored DFT result in the DFT code's r²SCAN+rVV10, shifted by a fit to the scale of the DFT code's r²SCAN, and partly on a structure that a learned potential relaxed, and DFT didn't."]}, "run_times": {"this_property": ["r²SCAN relaxation in a fixed cell, 5 runs (26 atoms, 256 k-points, spin-polarised): from 38 s (2 steps) to 73 s (5 steps) on 16 vCPUs (AMD EPYC), summing to 4.2 min."]}}